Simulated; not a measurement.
{"formula": "Mn(CO3)2", "space_group": "R-3", "property": "magnetocrystalline anisotropy and orbital moments", "method": {"name": "r²SCAN with spin–orbit coupling, in the projected form, by second variation", "program": "dft", "known_error": "On insulators with first-row d³ or high-spin d⁵ ions in our tests, it missed the measured anisotropy by up to 0.35 meV per magnetic atom. On eight of those in the DFT code, second variation missed by up to 0.13 meV, which was half of that crystal's measured value, and gave the wrong sign for one with a tiny anisotropy. r²SCAN has no unique form for spins that can tilt. On 60 random magnets with small cells, in the DFT code but with older PAW data and coarser k-meshes, the spin–orbit part in its multicollinear form, which we trust less, differed from the projected form's by a median of 21%, and had the other sign for 6. In the projected form, second variation came within 10% of self-consistent runs for 56 of the 58 of those that had both."}, "notes": ["These values belong to the calculated collinear order, which may well not be the real one, and another order would have others.", "The anisotropy is for 0 K, and includes the dipolar energy. We haven't tested the orbital moments against measurements.", "The remaining notes are on the crystal's structure and ground state.", "In our tests on oxides, the gap in r²SCAN with a U missed measured ones by 0.5 eV on average, and was about as often too wide as too narrow.", "r²SCAN+U+rVV10 can choose the wrong magnetic order, or give one to a crystal that really has none."], "caution": "Some of these results are doubtful; see the notes after them.", "structure": {"cell": {"a": 4.545, "c": 15.064}, "sites": [["Mn", "3a", 0, 0, 0], ["C", "6c", 0, 0, 0.262], ["O", "18f", 0.0298, 0.2955, 0.7394]], "relaxed_in": "r²SCAN+U+rVV10 (U = 1.7 eV on Mn)", "starting_structure": "a calculated one from the Alexandria database"}, "values": {"anisotropy_constant_MJ_per_m3": 0.051, "anisotropy_energy_meV_per_magnetic_atom": 0.028, "easy_axis": "c", "direction_is_clear_of_the_known_error": false, "spin_magnetisation_T": 0.39, "orbital_moments_μB": {"spins along c": {"Mn": -0.013}, "spins along a": {"Mn": -0.014}}}, "ground_state": {"method": "r²SCAN+U+rVV10", "program": "dft", "energy_above_hull_meV_per_atom": 59, "magnetic_order": "ferromagnetic", "kind_of_order_is_decided_in_this_method": false}, "notes_on_the_results": {"notes": ["Spin–orbit coupling is added to the collinear state by second variation. In r²SCAN the spin moments within atomic spheres are Mn 2.58 μB. This calculation leaves out the U, so its moments and gap differ from the ground state's. Without spin–orbit coupling, and on a rough k-mesh, the gap is about 2.3 eV.", "The easy axis comes out as c. Spins at right angles to it, along a, cost 0.0284 meV per magnetic atom more, so K = 0.051 MJ/m³. K is less than semilocal functionals usually miss by in an insulator, so which direction is easier isn't settled.", "In meV per magnetic atom, the energy along a less that along c is made of +0.0374 from spin–orbit coupling in second variation and −0.0090 from the dipolar fields between the atoms (without a sample's shape). Half the change in each element's spin–orbit energy is Mn +0.0336, C −0.0001, O +0.0041. That splits what two elements cause together equally between them, and would add up to the first part if second order were exact.", "Orbital moments are means over a site's atoms, projected on orthogonalised (Löwdin) atomic orbitals, in second variation, and positive where parallel to the atom's spin.", "The anisotropy field 2|K|/M would be 0.327 T and the hardness 0.65, but no field, magnetic hardness or energy product is given as a value, since K's sign isn't settled.", "The dipolar part is summed over the spin density of the run without spin–orbit coupling. It leaves out each atom's field on itself, taking an atom to be all the points that lie nearest to it. With touching spheres as the atoms, it would be −0.0089 meV per magnetic atom, in place of −0.0090.", "In its projected form, r²SCAN sees the spin density only along the direction that is being tested, so a tilt of the spins away from that direction has no exchange field.", "The finest k-mesh has 800 points, with a smearing of 0.05 eV. The directions are compared by their free energies at that smearing. The PAW data and the cutoff, of 594 eV, are the defaults of the DFT code.", "The remaining notes are on the crystal's structure and ground state.", "Learned potentials relaxed some other structures of this formula and put them higher, and DFT didn't calculate them, so one may still be lower.", "The magnetic order is undecided, since the lowest states are too close to rank with confidence."]}, "run_times": {"this_property": ["r²SCAN single point (9 atoms, 100 k-points, spin-polarised): 8 s on 4 vCPUs (Intel Xeon).", "NumPy and SciPy, dipolar sum over the spin density: 5 s on 4 vCPUs (Intel Xeon).", "r²SCAN single point with force-theorem magnetic anisotropy, continued from the converged state (9 atoms, 100 k-points, 800-point k-mesh for the non-self-consistent bands, spin-polarised): 47 s on 4 vCPUs (Intel Xeon).", "Together these used 4.0 vCPU-minutes."]}}